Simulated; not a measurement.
{"material": "amorphous Ni₄₈Mo₂₂Si₂₁P₉", "family": "amorphous metals", "design": {"base": "Ni", "second": "Si", "second_percent": 21, "third": "Mo", "third_percent": 22, "fourth": "P", "fourth_percent": 9}, "nominal_atomic_percent": {"Mo": 22.0, "Ni": 48.0, "P": 9.0, "Si": 21.0}, "method": "One cell of this glass, which learned potentials quenched from the melt and DFT then relaxed. One cell's values scatter about the glass's. So fast a quench leaves more disorder than a real glass has, and the composition may really crystallise or unmix. VASP then calculated the cells in r²SCAN at one k-point, without spin. A cell counts as relaxed if no force is over 0.15 eV/Å. For the moduli, our DFT code relaxed the atoms of this cell further, to a tolerance of 0.01 eV/Å, in r²SCAN at one k-point, at VASP's volume and with spin treated as in VASP. No atom moved by more than 0.05 Å. Our DFT code then relaxed the atoms again under each of six strains, at ±1%. A cell gives no moduli if an atom then moves by over 0.15 Å. One k-point is coarse for a metal, so a finer mesh could move the moduli either way. The moduli are Voigt's averages, an upper bound. Neighbours are counted within the mean of their solid-angle shells (but within 0.4 Å of the sum of their covalent radii for a pair of B or P with B, Si, P or Ge), and their means are over the atoms. The mean bond length averages each kind of bond's median. The formation energy is from the elements' crystals and molecules, whose runs had their own cutoff and k-meshes, with no correction.", "check_against_measurements": {"summary": "Against measurements on amorphous metals, this method's mean error, and its root-mean-square error in a change, were: density 3% high and 9% (31 cases); Young's modulus 9% low and 17% (58 cases, and 2 with no value). Over amorphous materials of all sorts, they were 1% high and 2% for 50 bond lengths, and 1% high and 13% for 53 coordination numbers. No formation energy or thermal conductivity was compared. Magnetisations were compared almost only for alloys rich in Fe, Co and Ni. The spins start parallel, so a dilute alloy can keep a moment here and really be no ferromagnet, as Co₄₅Y₅₅ did, with 0.12 T. Moduli for which DFT relaxed the atoms under strain, as here, weren't compared with measurements. In those that were, a learned potential proposed how the atoms shift, which relaxes them less fully, and so gives stiffer values. So this record's method is probably further below measured moduli, on average, than that comparison shows.", "properties": {"density": {"bar": "missed, with an error in a change of 9%, against a bar of 5.5% and 80% for predicting no change", "least_change_taken_as_resolved": "10%"}, "Young's modulus": {"bar": "unchecked", "least_change_taken_as_resolved": "22%"}}}, "atoms_in_the_cell": {"Mo": 22, "Ni": 49, "P": 10, "Si": 21}, "density_g_per_cm3": 7.796, "youngs_modulus_gpa": 149.479, "mean_coordination": 11.51, "mean_bond_length_angstrom": 2.551, "formation_energy_ev_per_atom": -0.308, "bulk_modulus_gpa": 184.794, "shear_modulus_gpa": 54.747, "failures": [], "structure_from_the_learned_potential": {"cubic_cell_side_angstrom": 10.791, "positions_angstrom": {"Mo": [[2.654, 7.261, 0.974], [2.82, 1.232, 0.019], [6.194, 5.978, 4.183], [4.072, 5.539, 9.638], [6.959, 6.238, 10.541], [0.033, 6.713, 7.924], [0.663, 5.468, 1.051], [5.19, 5.126, 7.279], [0.114, 0.207, 7.498], [8.857, 0.849, 2.887], [7.655, 2.741, 4.106], [0.037, 8.762, 5.62], [0.275, 8.378, 10.179], [1.748, 9.944, 1.449], [8.769, 10.461, 9.371], [7.566, 7.03, 6.307], [8.51, 5.113, 8.15], [9.745, 2.403, 8.861], [8.489, 4.014, 10.733], [1.009, 2.327, 6.487], [8.147, 7.802, 8.711], [6.929, 2.153, 1.677]], "Ni": [[4.182, 9.393, 8.374], [4.967, 2.237, 9.008], [5.359, 3.568, 5.277], [7.328, 10.636, 0.796], [3.251, 10.263, 3.896], [4.05, 9.525, 0.096], [7.249, 1.876, 9.825], [5.6, 7.307, 8.338], [8.592, 7.298, 4.023], [4.262, 2.607, 1.753], [9.511, 0.811, 5.365], [6.806, 2.797, 7.232], [0.337, 0.395, 10.277], [8.419, 9.734, 6.712], [1.761, 8.866, 7.747], [0.07, 6.33, 3.615], [2.922, 3.195, 8.43], [5.118, 1.615, 3.875], [3.144, 1.522, 5.274], [6.318, 9.176, 9.837], [2.971, 0.684, 7.772], [9.177, 3.136, 6.246], [2.137, 5.225, 7.443], [9.751, 5.709, 5.739], [0.98, 0.65, 4.262], [3.317, 3.661, 3.806], [4.633, 10.203, 6.031], [1.183, 4.454, 4.935], [6.253, 0.352, 8.087], [4.712, 0.219, 1.863], [1.745, 8.222, 3.501], [0.426, 1.259, 1.904], [9.146, 6.254, 1.711], [3.225, 4.774, 1.418], [6.607, 8.971, 4.795], [8.442, 8.328, 0.377], [10.533, 9.641, 3.139], [9.498, 3.353, 2.215], [3.485, 5.773, 5.328], [5.696, 4.062, 0.437], [2.939, 8.278, 5.65], [9.147, 1.536, 0.465], [4.093, 7.337, 3.566], [7.954, 9.16, 2.611], [5.162, 6.315, 1.6], [1.241, 3.51, 2.549], [0.107, 4.604, 9.522], [7.29, 4.725, 2.158], [6.832, 0.667, 5.529]], "P": [[10.72, 4.302, 7.303], [3.69, 3.387, 10.554], [7.135, 7.174, 2.131], [1.349, 1.826, 8.922], [4.886, 7.605, 10.513], [1.693, 6.219, 9.71], [5.45, 3.876, 3.054], [8.797, 9.58, 4.58], [3.836, 9.003, 2.274], [10.086, 8.884, 7.914]], "Si": [[8.988, 4.974, 3.731], [1.29, 6.636, 5.603], [3.219, 3.637, 6.161], [6.31, 9.136, 7.253], [8.34, 1.157, 7.291], [2.308, 5.778, 3.238], [10.489, 2.62, 4.204], [0.223, 2.963, 0.403], [0.142, 7.824, 1.889], [2.686, 1.429, 2.84], [2.123, 10.362, 5.945], [2.24, 9.872, 9.632], [5.435, 0.495, 10.401], [4.948, 1.641, 6.631], [9.763, 10.085, 1.009], [9.521, 6.324, 10.229], [6.469, 10.772, 3.265], [5.034, 7.512, 5.802], [7.419, 4.576, 5.918], [3.326, 7.196, 7.654], [6.448, 4.024, 9.157]]}}, "structure_relaxed_by_dft": {"cubic_cell_side_angstrom": 10.783, "positions_angstrom": {"Mo": [[2.569, 7.211, 0.944], [2.795, 1.283, 0.021], [6.14, 5.956, 4.13], [4.14, 5.582, 9.641], [6.946, 6.222, 10.486], [0.038, 6.701, 7.923], [0.67, 5.459, 1.048], [5.447, 5.288, 7.231], [0.19, 0.15, 7.531], [8.797, 0.795, 2.941], [7.625, 2.741, 4.124], [0.101, 8.791, 5.632], [0.25, 8.431, 10.103], [1.7, 9.929, 1.431], [8.758, 10.43, 9.384], [7.463, 7.014, 6.385], [8.536, 5.064, 8.117], [9.757, 2.425, 8.829], [8.511, 3.994, 10.751], [1.009, 2.313, 6.495], [8.139, 7.818, 8.748], [6.916, 2.125, 1.661]], "Ni": [[4.177, 9.458, 8.33], [4.917, 2.36, 8.997], [5.313, 3.642, 5.335], [7.302, 10.612, 0.828], [3.239, 10.236, 3.889], [4.011, 9.562, 0.079], [7.245, 1.862, 9.832], [5.606, 7.416, 8.38], [8.509, 7.245, 4.027], [4.259, 2.597, 1.775], [9.578, 0.78, 5.404], [6.852, 2.824, 7.193], [0.331, 0.395, 10.264], [8.43, 9.719, 6.701], [1.815, 8.799, 7.723], [0.044, 6.358, 3.618], [2.755, 3.307, 8.588], [5.119, 1.622, 3.921], [3.131, 1.524, 5.295], [6.313, 9.287, 9.825], [2.995, 0.773, 7.82], [9.196, 3.088, 6.229], [2.103, 5.23, 7.368], [9.655, 5.749, 5.723], [0.995, 0.572, 4.287], [3.322, 3.621, 3.857], [4.649, 10.217, 5.974], [1.123, 4.432, 4.915], [6.195, 0.444, 8.081], [4.659, 0.225, 1.863], [1.716, 8.181, 3.457], [0.404, 1.248, 1.948], [9.14, 6.195, 1.697], [3.348, 4.809, 1.515], [6.64, 8.972, 4.878], [8.482, 8.315, 0.424], [10.506, 9.579, 3.146], [9.471, 3.264, 2.25], [3.523, 5.732, 5.343], [5.719, 4.008, 0.439], [2.924, 8.248, 5.593], [9.125, 1.505, 0.476], [4.024, 7.257, 3.5], [7.869, 9.118, 2.66], [5.145, 6.456, 1.5], [1.285, 3.483, 2.524], [0.257, 4.563, 9.509], [7.292, 4.738, 2.164], [6.9, 0.629, 5.496]], "P": [[10.72, 4.31, 7.251], [3.68, 3.456, 10.604], [7.154, 7.123, 2.085], [1.309, 1.818, 8.947], [4.877, 7.683, 10.455], [1.727, 6.237, 9.642], [5.481, 3.821, 3.083], [8.821, 9.526, 4.581], [3.775, 8.978, 2.248], [10.043, 8.85, 7.874]], "Si": [[9.039, 4.922, 3.709], [1.275, 6.63, 5.582], [3.222, 3.613, 6.248], [6.31, 9.21, 7.263], [8.341, 1.13, 7.318], [2.249, 5.706, 3.259], [10.537, 2.545, 4.176], [0.179, 2.924, 0.421], [0.064, 7.816, 1.818], [2.673, 1.421, 2.863], [2.198, 10.346, 5.986], [2.228, 9.904, 9.582], [5.369, 0.574, 10.39], [5.007, 1.655, 6.537], [9.752, 10.107, 1.021], [9.521, 6.278, 10.197], [6.352, 10.689, 3.26], [5.008, 7.565, 5.694], [7.509, 4.579, 5.828], [3.401, 7.136, 7.593], [6.498, 4.007, 9.152]]}}, "run_times": ["tight r²SCAN relaxation in our DFT code, 6 runs (98 to 102 atoms): 27 to 55 s each on 16 vCPUs (AMD EPYC, Intel Xeon).", "r²SCAN relaxations in our DFT code at a strain of each sign, 28 runs (98 to 102 atoms): 40 to 113 s each on 16 vCPUs (AMD EPYC, Intel Xeon)."]}